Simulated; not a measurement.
{"material": "amorphous SiO₂/largely crystalline HfO₂ with an oxide layer of 50% Ra and 50% Th", "family": "dipole layers between amorphous silica and largely crystalline hafnia", "design": {"dopant": "Ra", "codopant": "Th", "share": 50}, "added_cations_1e14_per_cm2": {"Ra": 3.63, "Th": 3.63}, "method": "Learned potentials made this structure. NEP89 quenched the two films, and PET-MAD relaxed them, and then, with every mass set to 25 u, melted the middle of the stack at 5000 K, held it at 3200 K for 4.5 ps, cooled it to 1400 K in 9 ps and then to 100 K, and relaxed it. r²SCAN at 500 eV (PAW, Γ point, dipole correction) then relaxed it for up to 12 steps, towards 0.12 eV/Å. Atoms tagged 0 stayed where the potentials put them, and those tagged 2 moved as one body. The undoped stacks' and crystalline oxides' values were calculated beforehand in the DFT code, with the same PAW files. A threshold shift is the vacuum step of a blank, which is the same stack with a layer of HfO₂, less this stack's.", "check_against_measurements": "This method missed its check: for six elements, differences between mean shifts were 0.32 V off, where 0.25 was allowed and predicting no change gives 0.44. That supports a large change's direction, and not its size. The other quantities are unchecked. No measured shift was compared for Ra. No measured shift was compared for Th.", "limits": "There is no silicon channel, gate metal or fixed charge, and the layer was put at the interface by hand. The potentials have no explicit long-range electrostatics. PET-MAD's energies favour large dipoles more than r²SCAN's do, so it probably exaggerates differences between layers. The slab's free faces can set its gap. The melt's height is fixed by an assumed volume for each oxide, which the added thickness mostly repeats.", "note": "This is one small glass. Its step scatters from glass to glass by 0.6 to 1.2 V, depending on the layer, so only the mean of many is a prediction. A state's shares are as the DFT code divides it among the atoms, and another division would give other shares.", "zero_of_the_shifts": "The blank only adds HfO₂ to HfO₂, which should shift nothing, yet its vacuum step lies 0.26 ± 0.05 V from that of the stack with no layer, for an unknown cause. So the zero of these shifts is unsure by about that much, and those from the blank were mostly more negative than the measured ones.", "threshold_shift_of_all_cells_V": {"mean": -0.759, "standard_error": 0.076, "cells": 128, "mean_from_the_stack_with_no_layer": -0.494}, "r2SCAN": {"vacuum_step_hafnia_less_silica_eV": -2.744, "slab_gap_eV": 2.691, "highest_filled_state_shares": {"Si": 0.06, "O": 0.94, "Hf": 0.0, "Ra": 0.0, "Th": 0.0}, "lowest_empty_state_shares": {"Si": 0.0, "O": 0.4, "Hf": 0.57, "Ra": 0.0, "Th": 0.03}, "threshold_shift_V": 0.903, "largest_force_left_eV_per_angstrom": 0.109, "dopants": {"Ra": {"effective_coordination_number": 5.36, "oxygen_bond_angstrom": 2.805, "share_of_its_oxygens_on_Si": 0.59, "share_of_its_oxygens_on_Hf": 0.41}, "Th": {"effective_coordination_number": 6.21, "oxygen_bond_angstrom": 2.358, "share_of_its_oxygens_on_Si": 0.17, "share_of_its_oxygens_on_Hf": 0.79}}, "Si_O_Si_bridges": 44, "oxygens_on_one_Si": 8, "O_O_bonds": 0}, "structure_from_the_learned_potentials": {"cell_angstrom": [10.5, 10.5, 30.0], "elements": "Si O O O O Si Si O O O Si O Si O O Si Si O Si Si O O O O O O O Si O O Si O O O O O O O Si O Si Si O O Si O Si O O O O Si O O O O Si O O O Si O O Si O O Si O O Si Si Si O O O O Hf O O Hf Hf O O O O O Hf O O O O O Hf O O O Hf O O O O O O Hf O O Hf Hf Hf O O O O O Hf O O Hf Hf Hf O O Hf O O Hf O O O O Hf Hf O O Hf O Hf O Hf Hf O Hf Hf O O Ra Ra O O O O O Th O O O Th Ra Ra Th Th O O O", "tags": "11111010010010001101010101001101001111001001101010010010000111100101101111211121121112111212112221221111212212122111111222222121212211222212222211111111111111111111", "positions_angstrom": [[8.832, 6.316, 14.31], [9.688, 7.546, 13.482], [3.252, 10.158, 9.668], [9.629, 9.645, 11.704], [5.296, 0.591, 11.256], [1.683, 9.349, 5.926], [9.492, 6.088, 9.596], [3.358, 4.165, 8.521], [4.925, 0.256, 5.683], [7.473, 8.323, 12.432], [9.61, 0.079, 6.11], [5.833, 0.377, 8.15], [2.002, 1.261, 13.186], [0.012, 7.313, 8.802], [5.95, 8.423, 5.354], [5.747, 9.278, 8.42], [8.342, 2.863, 9.908], [4.623, 6.16, 16.035], [7.364, 8.308, 6.198], [5.278, 2.178, 10.796], [2.105, 6.207, 7.769], [4.023, 4.978, 13.652], [8.967, 1.576, 5.932], [9.793, 5.053, 14.536], [4.511, 8.769, 7.474], [5.685, 8.544, 9.837], [7.072, 8.589, 7.781], [4.584, 9.181, 5.88], [9.149, 1.731, 10.804], [2.595, 2.827, 13.259], [1.116, 0.447, 8.231], [1.978, 0.728, 14.706], [8.209, 4.13, 6.622], [3.106, 8.949, 5.202], [8.213, 6.818, 15.702], [5.715, 6.54, 11.464], [6.751, 2.794, 10.376], [3.066, 0.318, 12.418], [8.014, 2.541, 6.854], [8.266, 6.064, 8.522], [9.066, 8.172, 12.056], [0.682, 6.831, 7.397], [0.907, 7.991, 6.319], [0.583, 1.205, 12.401], [6.568, 6.979, 12.736], [1.533, 2.036, 8.216], [10.268, 0.586, 11.094], [8.243, 2.182, 8.426], [1.432, 5.25, 10.105], [2.145, 10.183, 7.238], [6.48, 2.259, 6.446], [3.87, 10.195, 11.075], [10.131, 0.107, 7.667], [10.202, 5.732, 6.741], [7.628, 5.879, 13.266], [7.892, 6.78, 6.029], [8.597, 5.654, 6.973], [3.987, 2.076, 7.256], [8.492, 9.428, 5.79], [9.308, 6.936, 11.004], [4.177, 3.351, 13.482], [3.739, 6.528, 9.846], [9.156, 4.362, 10.067], [5.31, 1.259, 6.887], [0.48, 10.253, 5.232], [4.967, 3.07, 12.134], [3.064, 2.584, 8.454], [0.703, 0.229, 9.855], [3.957, 2.269, 9.853], [2.675, 5.5, 9.089], [4.71, 7.537, 10.634], [4.217, 6.377, 14.508], [4.527, 8.293, 17.881], [5.474, 0.159, 19.178], [1.948, 9.339, 22.984], [8.919, 3.372, 19.037], [5.439, 2.61, 16.734], [2.858, 7.198, 14.332], [8.946, 9.339, 22.982], [3.747, 9.463, 19.259], [1.969, 6.944, 20.645], [3.698, 9.013, 24.796], [3.774, 8.059, 20.734], [8.963, 0.601, 19.009], [0.329, 8.138, 20.815], [1.944, 1.366, 22.782], [0.321, 4.252, 19.38], [2.087, 5.562, 19.115], [3.712, 2.777, 20.716], [5.447, 4.087, 22.982], [6.66, 8.055, 19.907], [8.948, 4.091, 22.986], [5.305, 6.73, 20.748], [9.127, 8.59, 18.868], [3.697, 1.32, 24.736], [0.196, 6.572, 24.747], [3.699, 10.452, 23.266], [10.4, 2.206, 16.265], [7.198, 6.571, 24.742], [1.948, 4.091, 22.981], [7.312, 1.921, 16.271], [7.28, 0.216, 21.077], [3.714, 0.249, 21.137], [5.446, 1.549, 20.664], [0.2, 3.761, 24.796], [7.047, 5.497, 21.108], [5.447, 7.866, 24.372], [0.196, 10.454, 23.267], [7.046, 4.246, 19.352], [7.196, 3.761, 24.798], [0.25, 0.282, 21.013], [0.196, 9.014, 24.795], [8.945, 1.367, 22.786], [3.666, 5.491, 21.146], [3.652, 4.141, 19.163], [0.205, 5.539, 20.962], [0.193, 2.79, 20.889], [8.936, 1.744, 20.669], [7.35, 9.815, 19.017], [8.946, 7.867, 24.373], [8.948, 6.618, 22.788], [3.699, 6.571, 24.744], [5.447, 2.615, 24.372], [5.445, 1.366, 22.786], [0.197, 1.321, 24.739], [1.975, 1.646, 20.716], [7.195, 9.012, 24.797], [7.079, 9.205, 17.146], [5.445, 6.614, 22.789], [3.604, 3.611, 17.235], [8.947, 2.616, 24.372], [1.946, 7.868, 24.376], [7.16, 2.776, 20.841], [4.166, 0.963, 16.797], [0.198, 5.206, 23.273], [5.448, 9.337, 22.98], [3.698, 5.204, 23.271], [7.198, 1.32, 24.743], [0.317, 9.649, 19.251], [7.198, 5.203, 23.27], [1.946, 6.618, 22.791], [1.947, 2.616, 24.368], [7.198, 10.454, 23.269], [3.697, 3.762, 24.796], [4.057, 8.616, 11.698], [1.61, 6.969, 16.715], [4.555, 9.933, 14.677], [0.021, 4.89, 17.503], [8.078, 5.93, 18.705], [4.873, 2.692, 14.756], [0.619, 10.071, 17.24], [1.818, 2.946, 18.996], [8.897, 3.78, 16.453], [1.941, 8.334, 18.987], [5.274, 5.556, 19.08], [6.718, 4.346, 17.177], [8.849, 7.078, 20.502], [1.32, 5.429, 12.566], [9.07, 10.375, 15.66], [1.972, 1.559, 16.938], [6.379, 6.957, 17.278], [5.494, 2.868, 18.924], [5.512, 7.282, 13.944], [2.194, 0.41, 19.087]]}, "structure_after_r2SCAN": {"cell_angstrom": [10.5, 10.5, 30.0], "elements": "Si O O O O Si Si O O O Si O Si O O Si Si O Si Si O O O O O O O Si O O Si O O O O O O O Si O Si Si O O Si O Si O O O O Si O O O O Si O O O Si O O Si O O Si O O Si Si Si O O O O Hf O O Hf Hf O O O O O Hf O O O O O Hf O O O Hf O O O O O O Hf O O Hf Hf Hf O O O O O Hf O O Hf Hf Hf O O Hf O O Hf O O O O Hf Hf O O Hf O Hf O Hf Hf O Hf Hf O O Ra Ra O O O O O Th O O O Th Ra Ra Th Th O O O", "tags": "11111010010010001101010101001101001111001001101010010010000111100101101111211121121112111212112221221111212212122111111222222121212211222212222211111111111111111111", "positions_angstrom": [[8.753, 6.236, 14.267], [9.6, 7.488, 13.476], [3.256, 10.11, 9.627], [9.58, 9.584, 11.661], [5.292, 0.558, 11.228], [1.683, 9.349, 5.926], [9.514, 6.054, 9.582], [3.358, 4.165, 8.521], [4.925, 0.256, 5.683], [7.413, 8.244, 12.381], [9.61, 0.079, 6.11], [5.833, 0.377, 8.15], [1.952, 1.21, 13.122], [0.012, 7.313, 8.802], [5.95, 8.423, 5.354], [5.747, 9.278, 8.42], [8.333, 2.848, 9.907], [4.55, 5.942, 15.953], [7.364, 8.308, 6.198], [5.275, 2.146, 10.776], [2.105, 6.207, 7.769], [3.917, 4.924, 13.549], [8.967, 1.576, 5.932], [9.719, 4.983, 14.528], [4.511, 8.769, 7.474], [5.694, 8.524, 9.826], [7.072, 8.589, 7.781], [4.584, 9.181, 5.88], [9.116, 1.688, 10.792], [2.517, 2.776, 13.191], [1.116, 0.447, 8.231], [1.934, 0.637, 14.627], [8.209, 4.13, 6.622], [3.106, 8.949, 5.202], [8.064, 6.733, 15.628], [5.665, 6.476, 11.417], [6.74, 2.77, 10.371], [3.032, 0.305, 12.343], [8.014, 2.541, 6.854], [8.266, 6.064, 8.522], [9.014, 8.116, 12.026], [0.682, 6.831, 7.397], [0.907, 7.991, 6.319], [0.525, 1.141, 12.374], [6.527, 6.891, 12.686], [1.533, 2.036, 8.216], [10.222, 0.528, 11.065], [8.243, 2.182, 8.426], [1.403, 5.228, 10.067], [2.145, 10.183, 7.238], [6.48, 2.259, 6.446], [3.869, 10.175, 11.036], [10.131, 0.107, 7.667], [10.202, 5.732, 6.741], [7.583, 5.778, 13.196], [7.892, 6.78, 6.029], [8.597, 5.654, 6.973], [3.987, 2.076, 7.256], [8.492, 9.428, 5.79], [9.305, 6.88, 11.001], [4.091, 3.299, 13.419], [3.708, 6.545, 9.831], [9.148, 4.329, 10.055], [5.31, 1.259, 6.887], [0.48, 10.253, 5.232], [4.942, 3.025, 12.111], [3.064, 2.584, 8.454], [0.7, 0.208, 9.847], [3.943, 2.244, 9.846], [2.675, 5.5, 9.089], [4.699, 7.528, 10.61], [4.167, 6.28, 14.438], [4.383, 8.049, 17.845], [5.348, -0.046, 19.136], [1.832, 9.161, 22.919], [8.813, 3.165, 19.001], [5.328, 2.413, 16.643], [2.855, 7.18, 14.318], [8.83, 9.161, 22.918], [3.629, 9.25, 19.189], [1.86, 6.755, 20.58], [3.582, 8.835, 24.732], [3.668, 7.86, 20.679], [8.838, 0.418, 18.941], [0.214, 7.943, 20.762], [1.828, 1.188, 22.718], [0.23, 4.045, 19.309], [1.988, 5.345, 19.093], [3.604, 2.576, 20.663], [5.331, 3.909, 22.918], [6.556, 7.864, 19.888], [8.832, 3.913, 22.921], [5.191, 6.527, 20.68], [9.004, 8.41, 18.828], [3.581, 1.142, 24.672], [0.08, 6.394, 24.682], [3.583, 10.274, 23.201], [10.287, 2.008, 16.169], [7.081, 6.393, 24.677], [1.832, 3.913, 22.916], [7.208, 1.779, 16.172], [7.17, 0.032, 21.026], [3.592, 0.053, 21.089], [5.33, 1.356, 20.594], [0.084, 3.583, 24.731], [6.936, 5.305, 21.055], [5.331, 7.689, 24.308], [0.08, 10.276, 23.202], [6.942, 4.045, 19.278], [7.08, 3.583, 24.733], [0.136, 0.086, 20.945], [0.08, 8.837, 24.731], [8.829, 1.189, 22.721], [3.561, 5.299, 21.102], [3.554, 3.924, 19.097], [0.08, 5.348, 20.9], [0.087, 2.597, 20.843], [8.826, 1.561, 20.589], [7.233, 9.617, 18.972], [8.83, 7.689, 24.308], [8.832, 6.44, 22.724], [3.582, 6.393, 24.68], [5.33, 2.437, 24.307], [5.329, 1.188, 22.721], [0.081, 1.143, 24.674], [1.862, 1.437, 20.642], [7.079, 8.834, 24.732], [6.922, 9.003, 17.127], [5.329, 6.436, 22.724], [3.49, 3.42, 17.183], [8.831, 2.438, 24.307], [1.83, 7.69, 24.312], [7.039, 2.582, 20.786], [4.063, 0.786, 16.714], [0.081, 5.028, 23.209], [5.332, 9.159, 22.916], [3.582, 5.027, 23.206], [7.082, 1.142, 24.678], [0.213, 9.444, 19.161], [7.082, 5.025, 23.206], [1.83, 6.44, 22.727], [1.831, 2.438, 24.304], [7.082, 10.276, 23.204], [3.581, 3.584, 24.732], [4.076, 8.612, 11.688], [1.693, 6.66, 16.706], [4.394, 9.736, 14.508], [-0.064, 4.666, 17.45], [7.982, 5.731, 18.653], [4.757, 2.638, 14.708], [0.538, 9.87, 17.175], [1.713, 2.734, 18.942], [8.804, 3.582, 16.363], [1.823, 8.116, 18.942], [5.162, 5.354, 19.023], [6.637, 4.151, 17.132], [8.742, 6.877, 20.437], [1.224, 5.372, 12.535], [8.931, 10.15, 15.648], [1.852, 1.352, 16.85], [6.277, 6.767, 17.192], [5.384, 2.663, 18.867], [5.483, 7.175, 13.915], [2.089, 0.204, 19.024]]}, "run_times": ["melt and quench of 2 cells with the learned potential PET-MAD, 64 runs (164 atoms): 2,146 to 8,077 s each on 4 vCPUs (AMD EPYC, Intel Xeon).", "r²SCAN relaxation, 128 runs (164 atoms): 296 to 2,464 s each on 16 vCPUs (AMD EPYC, Intel Xeon).", "HSE06 single point, 4 runs (164 atoms): 992 to 1,272 s each on 16 vCPUs (Intel Xeon)."]}